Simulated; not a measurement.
{"formula": "Pd3Sn2As", "space_group": "Cmc2_1", "property": "Bader charges", "method": {"name": "r²SCAN, with Bader's analysis of the density", "program": "our DFT code", "known_error": "In our tests on over 100 crystals, our DFT code's and VASP's mean charges of an element differed by 0.01 e in the median, and by about 0.3 e at most, in perchlorates, where our DFT code's match a calculation with all the electrons."}, "notes": ["A Bader charge is not an oxidation state: in a salt it's usually smaller, and in an alloy it also counts how the atoms share the space.", "Our own script averages the atoms' charges, and gives any maximum of the density on a bond between two like atoms of a non-metal or metalloid to those atoms.", "Electrons between the atoms, as in an electride, count as an atom's unless the density has a maximum there.", "The values leave out spin–orbit coupling."], "values": {"mean_charges_e": {"Pd": -0.41, "Sn": 0.64, "As": -0.05}, "mean_basin_volumes_Å3": {"Pd": 18.4, "Sn": 20.4, "As": 17.7}}, "structure": {"cell": {"a": 11.662, "b": 6.879, "c": 5.668}, "sites": [["Pd", "4a", 0, 0.0467, 0], ["Pd", "8b", 0.1349, 0.4597, 0.0095], ["Sn", "8b", 0.1761, 0.1655, 0.7159], ["As", "4a", 0, 0.3005, 0.3102]], "relaxed_in": "r²SCAN", "starting_structure": "a calculated one, made by putting other elements into a structure from the Materials Project or the Crystallography Open Database and relaxing it with the learned potential PET-OMat"}, "ground_state": {"method": "r²SCAN", "program": "our DFT code", "energy_above_hull_meV_per_atom": 27, "magnetic_order": "none"}, "run_times": {"this_property": ["Our DFT code, r²SCAN single point with Bader charges (12 atoms, 360 k-points): 59 s on 4 vCPUs (AMD EPYC)."]}}